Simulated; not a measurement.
{"material": "amorphous SiO₂/largely crystalline HfO₂ with an oxide layer of 75% B and 25% La", "family": "dipole layers between amorphous silica and largely crystalline hafnia", "design": {"dopant": "B", "codopant": "La", "share": 25}, "added_cations_1e14_per_cm2": {"B": 5.44, "La": 1.81}, "method": "Learned potentials made this structure. NEP89 quenched the two films, and PET-MAD relaxed them, and then, with every mass set to 25 u, melted the middle of the stack at 5000 K, held it at 3200 K for 4.5 ps, cooled it to 1400 K in 9 ps and then to 100 K, and relaxed it. r²SCAN at 500 eV (PAW, Γ point, dipole correction) then relaxed it for up to 12 steps, towards 0.12 eV/Å. Atoms tagged 0 stayed where the potentials put them, and those tagged 2 moved as one body. The undoped stacks' and crystalline oxides' values were calculated beforehand in the DFT code, with the same PAW files. A threshold shift is the vacuum step of a blank, which is the same stack with a layer of HfO₂, less this stack's.", "check_against_measurements": "This method missed its check: for six elements, differences between mean shifts were 0.32 V off, where 0.25 was allowed and predicting no change gives 0.44. That supports a large change's direction, and not its size. The other quantities are unchecked.", "limits": "There is no silicon channel, gate metal or fixed charge, and the layer was put at the interface by hand. The potentials have no explicit long-range electrostatics. PET-MAD's energies favour large dipoles more than r²SCAN's do, so it probably exaggerates differences between layers. The slab's free faces can set its gap. The melt's height is fixed by an assumed volume for each oxide, which the added thickness mostly repeats.", "note": "This is one small glass. Its step scatters from glass to glass by 0.6 to 1.2 V, depending on the layer, so only the mean of many is a prediction. A state's shares are as the DFT code divides it among the atoms, and another division would give other shares.", "zero_of_the_shifts": "The blank only adds HfO₂ to HfO₂, which should shift nothing, yet its vacuum step lies 0.26 ± 0.05 V from that of the stack with no layer, for an unknown cause. So the zero of these shifts is unsure by about that much, and those from the blank were mostly more negative than the measured ones.", "threshold_shift_of_all_cells_V": {"mean": -0.348, "standard_error": 0.078, "cells": 126, "mean_from_the_stack_with_no_layer": -0.085}, "r2SCAN": {"vacuum_step_hafnia_less_silica_eV": -3.672, "slab_gap_eV": 1.444, "highest_filled_state_shares": {"Si": 0.05, "O": 0.94, "Hf": 0.0, "B": 0.0, "La": 0.01}, "lowest_empty_state_shares": {"Si": 0.0, "O": 0.36, "Hf": 0.55, "B": 0.0, "La": 0.09}, "threshold_shift_V": 1.698, "largest_force_left_eV_per_angstrom": 0.116, "dopants": {"B": {"effective_coordination_number": 3.1, "oxygen_bond_angstrom": 1.385, "share_of_its_oxygens_on_Si": 0.38, "share_of_its_oxygens_on_Hf": 0.5}, "La": {"effective_coordination_number": 4.38, "oxygen_bond_angstrom": 2.39, "share_of_its_oxygens_on_Si": 0.44, "share_of_its_oxygens_on_Hf": 0.44}}, "Si_O_Si_bridges": 39, "oxygens_on_one_Si": 18, "O_O_bonds": 0}, "structure_from_the_learned_potentials": {"cell_angstrom": [10.5, 10.5, 29.0], "elements": "Si Si O O O Si O Si Si O O Si O O Si O O O O O O Si O O Si Si Si Si O O O Si O O O O Si O Si O O O O O Si O O O Si O O Si O Si O O Si O O O Si O Si O O O O O Si O Si O O O O Hf O Hf O Hf O O Hf O Hf Hf O O Hf O O O Hf O Hf O Hf O O O Hf O Hf O Hf Hf O Hf O O O O O O O O O O O O Hf O O O O Hf Hf O O Hf O O O Hf Hf Hf O Hf O O Hf O O O B O O O O B O B O O O La B O B La O O B O", "tags": "01101100010001111011011010111101100111011111110010010011101000001100010021211111222212222112121221111122111221211121212122121212122221222111221111111111111111111111", "positions_angstrom": [[5.265, 9.789, 6.277], [7.508, 5.778, 9.323], [1.778, 7.103, 13.332], [4.364, 3.748, 6.682], [8.521, 5.05, 10.344], [1.364, 5.815, 12.426], [2.082, 4.79, 7.333], [4.171, 7.804, 8.291], [0.012, 1.104, 7.004], [5.406, 0.022, 9.776], [4.382, 6.175, 8.01], [0.307, 8.926, 6.013], [2.952, 1.602, 7.487], [10.021, 2.461, 14.053], [9.754, 7.596, 11.344], [8.653, 4.586, 13.703], [4.599, 6.148, 14.625], [5.263, 8.869, 7.655], [10.067, 3.479, 11.547], [1.956, 9.694, 13.71], [6.665, 4.502, 8.803], [4.043, 9.94, 10.283], [1.807, 2.921, 9.239], [0.81, 10.486, 6.116], [8.527, 7.208, 17.726], [8.231, 9.89, 6.25], [0.926, 8.466, 13.583], [6.919, 7.661, 11.608], [2.549, 5.062, 11.655], [3.304, 2.398, 11.785], [0.596, 0.721, 8.502], [8.719, 2.007, 14.926], [0.753, 4.73, 13.49], [3.448, 6.298, 5.642], [4.139, 8.991, 5.351], [8.398, 7.129, 12.085], [3.874, 1.131, 12.638], [8.942, 2.344, 9.486], [2.056, 1.378, 8.82], [3.823, 10.203, 11.896], [9.421, 8.213, 9.855], [3.952, 4.012, 15.596], [6.662, 6.907, 10.154], [5.998, 4.931, 16.445], [9.456, 3.745, 10.016], [6.669, 2.636, 10.851], [1.498, 8.148, 5.222], [10.365, 4.466, 8.809], [9.959, 3.819, 13.108], [6.758, 9.815, 5.591], [2.825, 8.132, 7.432], [5.867, 3.43, 9.751], [8.307, 6.558, 8.102], [2.994, 7.885, 5.825], [3.91, 8.344, 9.813], [2.752, 0.29, 9.745], [3.73, 3.973, 11.765], [8.932, 0.849, 6.641], [10.474, 8.725, 12.285], [9.318, 9.075, 5.324], [3.603, 5.219, 6.902], [0.397, 2.699, 6.894], [4.455, 2.186, 7.289], [5.073, 0.924, 6.452], [4.674, 4.266, 10.509], [0.313, 6.357, 11.315], [5.297, 2.321, 8.688], [10.45, 8.149, 7.431], [1.056, 3.74, 8.002], [6.99, 9.234, 11.588], [9.045, 8.014, 8.261], [8.076, 9.159, 7.683], [2.129, 5.686, 23.718], [4.015, 5.154, 17.702], [9.125, 5.686, 23.715], [7.795, 5.075, 15.384], [9.166, 9.712, 20.099], [3.706, 5.763, 19.609], [5.724, 7.045, 12.612], [7.522, 0.309, 19.724], [9.118, 2.876, 23.774], [2.124, 0.435, 23.724], [0.376, 1.727, 23.352], [0.38, 0.474, 21.769], [9.167, 2.934, 18.207], [9.132, 9.565, 22.255], [9.13, 0.437, 23.726], [0.375, 3.2, 21.966], [3.877, 6.976, 23.351], [7.232, 0.686, 17.815], [5.614, 2.001, 19.574], [5.626, 8.126, 23.778], [7.38, 5.415, 19.654], [5.622, 0.435, 23.711], [0.42, 5.477, 19.562], [7.385, 0.468, 21.768], [2.128, 4.313, 22.247], [9.118, 4.378, 20.071], [4.38, 7.501, 18.854], [2.296, 9.784, 20.109], [5.704, 10.459, 16.833], [5.655, 9.953, 20.119], [9.122, 4.311, 22.249], [7.363, 5.722, 21.769], [3.928, 0.731, 19.738], [2.646, 8.552, 18.253], [8.912, 6.069, 16.622], [5.62, 4.315, 22.251], [2.129, 2.878, 23.775], [2.152, 4.518, 20.14], [2.127, 8.128, 23.777], [2.182, 1.674, 19.149], [0.832, 9.506, 18.049], [3.937, 10.384, 17.886], [7.381, 8.446, 21.966], [3.26, 7.852, 16.554], [5.622, 5.684, 23.729], [10.435, 1.396, 17.654], [3.865, 0.466, 21.763], [8.903, 0.513, 15.435], [5.628, 9.557, 22.248], [5.62, 2.876, 23.775], [9.251, 6.703, 19.119], [3.878, 8.442, 21.958], [7.135, 3.602, 18.581], [3.872, 1.726, 23.345], [10.194, 9.831, 16.325], [3.874, 3.19, 21.95], [8.549, 3.112, 16.179], [7.376, 6.975, 23.353], [0.38, 8.446, 21.956], [0.381, 5.723, 21.764], [7.37, 3.196, 21.956], [0.411, 0.397, 19.514], [0.38, 6.979, 23.347], [2.129, 9.564, 22.249], [3.881, 5.719, 21.767], [5.03, 6.968, 16.826], [7.379, 2.116, 14.023], [1.836, 6.856, 19.095], [7.372, 1.729, 23.347], [9.132, 8.126, 23.778], [5.657, 1.014, 15.248], [9.107, 1.689, 19.758], [5.899, 2.895, 18.581], [6.966, 6.808, 18.212], [4.979, 2.988, 17.553], [0.104, 8.481, 14.979], [1.494, 0.473, 15.696], [4.784, 4.247, 16.808], [4.382, 4.225, 13.262], [5.753, 6.658, 13.884], [6.855, 6.674, 14.67], [5.433, 1.43, 12.95], [3.058, 1.194, 14.079], [1.999, 2.445, 16.98], [2.147, 0.265, 14.5], [5.963, 8.633, 16.391], [4.256, 4.78, 14.478], [7.482, 0.616, 10.261], [0.318, 4.085, 18.064], [8.814, 8.69, 17.268], [6.149, 1.508, 14.077], [5.518, 4.877, 20.121]]}, "structure_after_r2SCAN": {"cell_angstrom": [10.5, 10.5, 29.0], "elements": "Si Si O O O Si O Si Si O O Si O O Si O O O O O O Si O O Si Si Si Si O O O Si O O O O Si O Si O O O O O Si O O O Si O O Si O Si O O Si O O O Si O Si O O O O O Si O Si O O O O Hf O Hf O Hf O O Hf O Hf Hf O O Hf O O O Hf O Hf O Hf O O O Hf O Hf O Hf Hf O Hf O O O O O O O O O O O O Hf O O O O Hf Hf O O Hf O O O Hf Hf Hf O Hf O O Hf O O O B O O O O B O B O O O La B O B La O O B O", "tags": "01101100010001111011011010111101100111011111110010010011101000001100010021211111222212222112121221111122111221211121212122121212122221222111221111111111111111111111", "positions_angstrom": [[5.265, 9.789, 6.277], [7.527, 5.76, 9.322], [1.922, 7.102, 13.198], [4.364, 3.748, 6.682], [8.526, 5.011, 10.347], [1.436, 5.824, 12.314], [2.082, 4.79, 7.333], [4.171, 7.804, 8.291], [0.012, 1.104, 7.004], [5.443, 0.007, 9.698], [4.382, 6.175, 8.01], [0.307, 8.926, 6.013], [2.952, 1.602, 7.487], [10.256, 2.371, 13.87], [9.806, 7.598, 11.304], [8.731, 4.415, 13.586], [4.871, 5.956, 14.685], [5.263, 8.869, 7.655], [10.173, 3.423, 11.42], [2.034, 9.735, 13.525], [6.665, 4.502, 8.803], [4.084, 9.948, 10.241], [1.808, 2.921, 9.241], [0.81, 10.486, 6.116], [8.984, 7.028, 17.661], [8.231, 9.89, 6.25], [1.064, 8.451, 13.476], [7.0, 7.641, 11.612], [2.601, 5.016, 11.592], [3.404, 2.364, 11.775], [0.596, 0.721, 8.502], [9.037, 1.877, 14.825], [0.776, 4.774, 13.384], [3.448, 6.298, 5.642], [4.139, 8.991, 5.351], [8.484, 7.106, 12.084], [4.062, 1.132, 12.599], [8.93, 2.327, 9.4], [2.056, 1.378, 8.82], [3.997, 10.21, 11.874], [9.416, 8.242, 9.852], [4.307, 3.789, 15.608], [6.701, 6.885, 10.181], [6.428, 4.664, 16.353], [9.448, 3.712, 9.947], [6.707, 2.588, 10.824], [1.498, 8.148, 5.222], [10.365, 4.466, 8.809], [10.085, 3.747, 12.965], [6.758, 9.815, 5.591], [2.825, 8.132, 7.432], [5.908, 3.404, 9.736], [8.307, 6.558, 8.102], [2.994, 7.885, 5.825], [3.914, 8.35, 9.814], [2.778, 0.319, 9.776], [3.788, 3.945, 11.728], [8.932, 0.849, 6.641], [10.526, 8.714, 12.262], [9.318, 9.075, 5.324], [3.603, 5.219, 6.902], [0.397, 2.699, 6.894], [4.455, 2.186, 7.289], [5.073, 0.924, 6.452], [4.747, 4.265, 10.509], [0.385, 6.381, 11.22], [5.297, 2.321, 8.688], [10.45, 8.149, 7.431], [1.056, 3.74, 8.002], [7.019, 9.209, 11.62], [9.045, 8.014, 8.261], [8.076, 9.159, 7.683], [2.645, 5.488, 23.664], [4.532, 4.96, 17.677], [9.641, 5.488, 23.661], [8.161, 4.972, 15.332], [9.676, 9.508, 20.061], [4.208, 5.584, 19.552], [5.898, 6.95, 12.688], [8.03, 0.106, 19.661], [9.634, 2.678, 23.72], [2.64, 0.237, 23.67], [0.892, 1.529, 23.298], [0.896, 0.276, 21.715], [9.62, 2.698, 18.105], [9.647, 9.367, 22.201], [9.646, 0.239, 23.672], [0.891, 3.002, 21.912], [4.393, 6.778, 23.296], [7.724, 0.585, 17.769], [6.09, 1.812, 19.544], [6.142, 7.928, 23.724], [7.884, 5.195, 19.59], [6.138, 0.237, 23.657], [0.922, 5.235, 19.47], [7.9, 0.27, 21.714], [2.644, 4.115, 22.193], [9.619, 4.175, 20.033], [4.847, 7.326, 18.831], [2.794, 9.583, 20.066], [6.173, 10.312, 16.818], [6.165, 9.756, 20.068], [9.638, 4.113, 22.195], [7.879, 5.524, 21.714], [4.403, 0.54, 19.685], [3.116, 8.34, 18.189], [9.378, 5.99, 16.474], [6.136, 4.118, 22.197], [2.645, 2.68, 23.721], [2.653, 4.325, 20.096], [2.643, 7.93, 23.722], [2.66, 1.471, 19.1], [1.303, 9.314, 17.997], [4.4, 10.21, 17.844], [7.897, 8.248, 21.912], [3.749, 7.661, 16.507], [6.138, 5.486, 23.675], [10.869, 1.165, 17.608], [4.381, 0.268, 21.709], [9.313, 0.413, 15.383], [6.144, 9.359, 22.193], [6.135, 2.678, 23.721], [9.731, 6.456, 19.019], [4.394, 8.244, 21.904], [7.603, 3.394, 18.522], [4.388, 1.528, 23.29], [10.547, 9.711, 16.322], [4.39, 2.992, 21.896], [8.951, 2.984, 16.09], [7.892, 6.777, 23.298], [0.896, 8.248, 21.902], [0.897, 5.525, 21.709], [7.885, 2.998, 21.902], [0.91, 0.193, 19.452], [0.896, 6.782, 23.292], [2.644, 9.366, 22.195], [4.397, 5.521, 21.712], [5.525, 6.777, 16.737], [7.646, 1.915, 14.002], [2.309, 6.636, 19.008], [7.888, 1.531, 23.292], [9.648, 7.928, 23.724], [5.962, 0.736, 15.175], [9.586, 1.498, 19.712], [6.376, 2.683, 18.53], [7.436, 6.557, 18.136], [5.436, 2.76, 17.51], [0.375, 8.392, 14.947], [1.832, 0.284, 15.677], [5.226, 4.02, 16.765], [4.408, 4.16, 13.246], [5.986, 6.532, 13.929], [7.063, 6.582, 14.774], [5.601, 1.468, 12.969], [3.278, 1.141, 14.076], [2.509, 2.212, 16.871], [2.364, 0.184, 14.407], [6.446, 8.484, 16.496], [4.483, 4.616, 14.485], [7.515, 0.576, 10.174], [0.781, 3.848, 17.988], [9.21, 8.56, 17.34], [6.398, 1.354, 14.035], [6.022, 4.68, 20.083]]}, "run_times": ["melt and quench of 2 cells with the learned potential PET-MAD, 64 runs (164 atoms): 2,804 to 8,060 s each on 4 vCPUs (AMD EPYC, Intel Xeon).", "r²SCAN relaxation, 128 runs (164 atoms): 140 to 1,223 s each on 16 vCPUs (AMD EPYC, Intel Xeon).", "HSE06 single point, 4 runs (164 atoms): 433 to 554 s each on 16 vCPUs (AMD EPYC)."]}